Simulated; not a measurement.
{"formula": "CaLa2Ag", "space_group": "Immm", "property": "orbital make-up of the electronic states", "method": {"name": "r²SCAN, with Löwdin's projections of the states", "program": "our DFT code", "known_error": "In our tests on 61 crystals, our DFT code and VASP agreed within 0.05 eV on a centre and 1 point on a share nine times in ten, but another choice of orbitals often changes a share by 10 to 60% of itself, and typically moves a centre by 0.1 eV, or by 0.3 for an early metal's d and 0.7 for a metal's p."}, "notes": ["Our DFT code projects the states on free atoms' orbitals, made orthogonal by Löwdin's method, and our own script averages over energy, so counts and shares are approximate.", "A shell's centre is the mean energy of the middle 80% of its filled states, over all its element's atoms, and its marks are the means around their 10% and 90% points. Its count includes its share of the bonds, so a formally empty shell has one too.", "Energies are from the Fermi level, and states are counted down to −12 eV, or −17 for La 5d. A shell may have gaps between its marks, so its centre is a mean and needn't be a level. Weight in a distant band can pull a mark far out, and the centre too.", "Densities of states are of both spins, and are converged to about 5%, except beside narrow peaks and in dips. Those at the Fermi level are averaged over about 0.1 eV, so beside a steep edge they take in its tail.", "The rest of the states lies in shells that aren't named, such as most elements' outer s, or in no orbital, as between the atoms. Most metals' empty p shells aren't projected on, so their neighbours' counts and shares take in part of that weight.", "The empty d shell of Ca is projected on for the shares, and not for the counts.", "The d shells of Ca and La are wide enough to take in part of the neighbours' states, so their weight in the filled states and at the Fermi level can be too high.", "The f shell of La is empty in the free atom, so its count is mixed in from other states, and its weight in the filled states and at the Fermi level depends much on the projection."], "values": {"filled_shells": {"La 5d": {"electrons_per_atom": 2.6, "centre_eV": -0.88, "lower_mark_eV": -2.8, "upper_mark_eV": -0.1}, "La 4f": {"electrons_per_atom": 0.1, "centre_eV": -0.67, "lower_mark_eV": -3.4, "upper_mark_eV": -0.1}, "Ag 4d": {"electrons_per_atom": 9.8, "centre_eV": -4.95, "lower_mark_eV": -5.1, "upper_mark_eV": -4.7}}, "states_at_the_fermi_level_per_eV_per_atom": 1.28, "mean_states_per_eV_per_atom_in_ranges_from_the_fermi_level": {"−1.5 to 0 eV": 1.04, "−0.3 to 0 eV": 1.24, "0 to 0.3 eV": 0.93, "0 to 1.5 eV": 1.19}, "shares_at_the_fermi_level_percent": {"La 5d": 70, "Ca 3d": 8, "La 4f": 6, "Ag 4d": 2, "the rest": 15}, "states_at_the_fermi_level_per_eV_per_atom_of_its_element": {"Ca 3d": 0.41, "La 5d": 1.77, "La 4f": 0.14, "Ag 4d": 0.093}}, "structure": {"cell": {"a": 3.638, "b": 5.543, "c": 12.759}, "sites": [["Ca", "2a", 0, 0, 0], ["La", "4j", 0.5, 0, 0.294], ["Ag", "2c", 0.5, 0.5, 0]], "relaxed_in": "r²SCAN", "starting_structure": "a calculated one from the Alexandria database"}, "ground_state": {"method": "r²SCAN", "program": "our DFT code", "energy_above_hull_meV_per_atom": 73, "magnetic_order": "none"}, "notes_on_the_results": {"notes": ["Within 1.5 eV of the Fermi level the density of states, per eV and atom and averaged over about 0.1 eV, is highest (2.28) at the upper end of that range. Within 1.5 eV of the Fermi level it is lowest (0.55) at the lower end of that range."]}, "run_times": {"this_property": ["Our DFT code, r²SCAN single point with density of states, 2 runs (4 atoms, 10×10×10 k-mesh, 19×19×19 k-mesh for the density of states): 29 to 36 s each on 16 vCPUs (Intel Xeon).", "Of these, the runs added for the analysis of the shells (methods run: r²SCAN) used 9.6 vCPU-minutes.", "Of these, the runs added for the analysis of the Fermi level (methods run: r²SCAN) used 7.7 vCPU-minutes.", "A calculation may also rest on runs that weren't added for it."]}}